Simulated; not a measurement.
{"material": "amorphous AlSmO₃ on InAs", "family": "amorphous insulators on silicon, germanium and other cubic channels", "design": {"channel": "InAs", "host": "Sm", "guest": "Al", "share": 0.5, "nitrogen": 0}, "what": "one cell of amorphous AlSmO₃", "formula": "Al21Sm21O63", "method": "Quenched from the melt with the learned potential PET-MAD, which also gave the vibrations, and relaxed with its cell in r²SCAN (our DFT code). The gap with vibrations is from one snapshot, so its difference from the gap at rest is noisy. A gap is at Γ. It passes over one filled level for every 20 anions, and up to as many empty ones that are spread over fewer than ten atoms. The optical permittivity is from r²SCAN in VASP.", "check_against_measurements": {"summary": "This method failed its check, against internal photoemission from one group on 12 channels and photoemission from seven groups on silicon. Between channels, a change in the insulator's conduction edge over the channel's valence edge was 0.68 eV off (root mean square), where 0.5 was allowed and predicting no change gives 0.70. A change of insulator was 0.69 eV off for electrons, against 0.64, and 0.87 for holes, against 0.92. Without silica, both were about twice as far off as predicting no change. Against internal photoemission, the conduction edges of insulators other than silica lay 0.5 eV too low on silicon, on average, and 0.5 eV too high on germanium. Barriers for holes were 0.7 eV too high on average, and Al₂O₃'s and HfO₂'s on silicon 0.9 to 2.3 eV too high. Nine of the alloy channels weren't compared, SiGe among them. The channel's gap, which the barrier for electrons subtracts, is unchecked, as are the density, the permittivity and the bonds.", "properties": {}}, "known_limit": "Where our DFT code holds a lanthanide's 4f shell in the core, it uses pslibrary's PAW files with an added f projector. That projector was set by agreement with VASP, so a repeat in VASP isn't wholly independent.", "caveats": ["The learned potential treated Sm as Y. DFT has Sm with its 4f shell in the core, so the edges leave out any 4f levels.", "By our own rule, a cell is partly crystallised if its cations' strongest Bragg peak is over half a perfect crystal's. Glassy ones have 0.15 to 0.4 of it, and some lie between.", "The hybrid's gaps of these glasses can miss those of real films by about 2 eV either way. Silica's is 9.9 eV against a measured 8.9 (Afanas'ev and Stesmans, 2000)."], "quench_ps": 13.8, "partly_crystallised": false, "density_g_cm3": 5.202, "optical_permittivity_zz": 3.295, "gap_ev": {"r2scan": 4.07, "hse06": 5.062, "dielectric_dependent_pbe0": 6.285, "dielectric_dependent_pbe0_with_vibrations": 6.122}, "cations": {"Al": {"anions_around": 4.143, "median_bond_angstrom": 1.768}, "Sm": {"anions_around": 6.571, "median_bond_angstrom": 2.372}}, "largest_force_left_ev_angstrom": 0.025, "structure_from_learned_potential": {"lattice_angstrom": [[11.308, 0.0, 0.0], [0.0, 11.308, 0.0], [0.0, 0.0, 11.308]], "sites_fractional": [["Al", 0.9891, 0.2504, 0.541], ["O", 0.6646, 0.6318, 0.0887], ["Al", 0.235, 0.5021, 0.3277], ["Sm", 0.5998, 0.7106, 0.9031], ["Al", 0.2907, 0.6747, 0.9879], ["Sm", 0.5065, 0.2652, 0.051], ["O", 0.6919, 0.4165, 0.6044], ["Sm", 0.1801, 0.1938, 0.8918], ["Sm", 0.9233, 0.9621, 0.6459], ["O", 0.111, 0.3412, 0.5388], ["Sm", 0.1309, 0.0091, 0.4098], ["O", 0.2746, 0.134, 0.4061], ["O", 0.5608, 0.5238, 0.8321], ["O", 0.8193, 0.0623, 0.327], ["O", 0.0117, 0.5656, 0.8673], ["O", 0.0149, 0.1001, 0.5388], ["O", 0.9057, 0.2878, 0.1904], ["Al", 0.5768, 0.0354, 0.5749], ["O", 0.0709, 0.9305, 0.9981], ["O", 0.7837, 0.5346, 0.8976], ["Sm", 0.979, 0.6706, 0.5015], ["Al", 0.1367, 0.0203, 0.1068], ["O", 0.5334, 0.1317, 0.1846], ["Al", 0.6974, 0.8388, 0.6563], ["Al", 0.134, 0.8844, 0.8644], ["O", 0.5275, 0.3111, 0.8545], ["Sm", 0.7472, 0.2336, 0.3061], ["O", 0.5527, 0.893, 0.6418], ["O", 0.8451, 0.5422, 0.4176], ["O", 0.902, 0.08, 0.7993], ["O", 0.6928, 0.7189, 0.2887], ["O", 0.2646, 0.5213, 0.9717], ["Sm", 0.8691, 0.679, 0.7694], ["O", 0.4596, 0.3724, 0.6024], ["Al", 0.2501, 0.6902, 0.7156], ["O", 0.6676, 0.6894, 0.7067], ["Sm", 0.244, 0.7357, 0.4558], ["Sm", 0.2941, 0.263, 0.5526], ["Al", 0.7053, 0.5823, 0.3622], ["O", 0.8494, 0.859, 0.2157], ["O", 0.3164, 0.2962, 0.9952], ["O", 0.3604, 0.5837, 0.7151], ["Al", 0.6204, 0.1941, 0.8135], ["Al", 0.2823, 0.4199, 0.0903], ["O", 0.2887, 0.995, 0.1266], ["Al", 0.9115, 0.5772, 0.984], ["O", 0.4791, 0.8686, 0.8844], ["O", 0.5817, 0.1075, 0.9321], ["Al", 0.7634, 0.7576, 0.1295], ["O", 0.8273, 0.7823, 0.5597], ["O", 0.4635, 0.8547, 0.2027], ["O", 0.227, 0.3227, 0.7535], ["O", 0.7463, 0.2853, 0.8368], ["Sm", 0.485, 0.4195, 0.3582], ["Sm", 0.9805, 0.442, 0.2794], ["O", 0.8723, 0.7291, 0.0015], ["O", 0.8799, 0.317, 0.4439], ["O", 0.0535, 0.0034, 0.2372], ["Sm", 0.3781, 0.4288, 0.8295], ["Sm", 0.7345, 0.8964, 0.3905], ["Sm", 0.488, 0.6625, 0.1921], ["O", 0.1114, 0.1681, 0.0727], ["O", 0.0732, 0.8392, 0.4851], ["O", 0.2784, 0.887, 0.3439], ["Sm", 0.871, 0.9296, 0.9405], ["Al", 0.9617, 0.2135, 0.0648], ["O", 0.2308, 0.7548, 0.8612], ["O", 0.5743, 0.9984, 0.4197], ["O", 0.1347, 0.6283, 0.6309], ["O", 0.7407, 0.9811, 0.5738], ["O", 0.0086, 0.8426, 0.7812], ["Al", 0.8869, 0.2333, 0.8052], ["O", 0.217, 0.013, 0.8217], ["Al", 0.835, 0.4329, 0.5524], ["Al", 0.3061, 0.8555, 0.1927], ["O", 0.3486, 0.6117, 0.3324], ["Al", 0.5942, 0.2977, 0.5779], ["O", 0.2498, 0.7342, 0.1237], ["Al", 0.9011, 0.0027, 0.2099], ["O", 0.8834, 0.521, 0.1276], ["O", 0.4443, 0.6681, 0.0092], ["O", 0.9866, 0.2753, 0.9188], ["Sm", 0.5272, 0.9634, 0.0406], ["O", 0.6282, 0.1688, 0.6597], ["O", 0.4235, 0.4288, 0.1665], ["Sm", 0.4227, 0.0463, 0.3216], ["O", 0.1696, 0.4381, 0.1986], ["O", 0.9239, 0.3088, 0.6725], ["O", 0.307, 0.3902, 0.4057], ["O", 0.1074, 0.5794, 0.3795], ["Sm", 0.3866, 0.9415, 0.731], ["O", 0.6819, 0.4558, 0.2658], ["O", 0.8772, 0.0796, 0.0756], ["Al", 0.6703, 0.4211, 0.8822], ["O", 0.4222, 0.0893, 0.6056], ["O", 0.3022, 0.8046, 0.6246], ["Al", 0.7259, 0.492, 0.1194], ["O", 0.6626, 0.3802, 0.0378], ["O", 0.9127, 0.5402, 0.6353], ["O", 0.778, 0.8622, 0.7877], ["Sm", 0.0746, 0.4546, 0.7151], ["O", 0.6859, 0.8609, 0.0372], ["O", 0.5732, 0.5738, 0.4415], ["Sm", 0.5447, 0.5615, 0.6365], ["O", 0.5949, 0.2684, 0.4239]]}, "structure_after_r2scan": {"lattice_angstrom": [[11.185, -0.116, 0.096], [-0.116, 11.492, -0.164], [0.096, -0.164, 11.756]], "sites_fractional": [["Al", 0.9836, 0.2665, 0.5647], ["O", 0.6742, 0.6388, 0.0974], ["Al", 0.2402, 0.5118, 0.3351], ["Sm", 0.6171, 0.6999, 0.8774], ["Al", 0.2962, 0.6905, 0.9874], ["Sm", 0.4979, 0.2668, 0.0612], ["O", 0.6786, 0.4109, 0.6309], ["Sm", 0.1695, 0.1816, 0.9021], ["Sm", 0.9248, 0.9866, 0.6246], ["O", 0.1017, 0.365, 0.5414], ["Sm", 0.1106, 0.0223, 0.385], ["O", 0.2653, 0.1484, 0.3916], ["O", 0.5446, 0.5196, 0.8239], ["O", 0.8919, 0.0172, 0.3411], ["O", 0.0163, 0.5502, 0.8772], ["O", 0.0419, 0.127, 0.5443], ["O", 0.9086, 0.2677, 0.2178], ["Al", 0.6108, 0.0664, 0.5427], ["O", 0.0894, 0.9736, 0.9642], ["O", 0.773, 0.5385, 0.889], ["Sm", 0.9729, 0.6745, 0.5027], ["Al", 0.1484, 0.0166, 0.0962], ["O", 0.5197, 0.1989, 0.2338], ["Al", 0.6979, 0.8151, 0.6552], ["Al", 0.1541, 0.9022, 0.8457], ["O", 0.5226, 0.305, 0.8631], ["Sm", 0.7702, 0.1766, 0.3673], ["O", 0.611, 0.9153, 0.5903], ["O", 0.8243, 0.5457, 0.4264], ["O", 0.8695, 0.0809, 0.792], ["O", 0.6402, 0.7066, 0.3297], ["O", 0.2791, 0.5376, 0.9868], ["Sm", 0.9234, 0.6888, 0.7754], ["O", 0.4381, 0.3511, 0.6341], ["Al", 0.2421, 0.6935, 0.7196], ["O", 0.6273, 0.6845, 0.6769], ["Sm", 0.2462, 0.7566, 0.4502], ["Sm", 0.2707, 0.2664, 0.5448], ["Al", 0.6807, 0.5696, 0.3703], ["O", 0.8352, 0.8273, 0.2125], ["O", 0.3006, 0.3073, 0.0034], ["O", 0.2982, 0.5539, 0.7188], ["Al", 0.6152, 0.1872, 0.8311], ["Al", 0.2779, 0.4345, 0.0969], ["O", 0.3024, 0.9916, 0.1024], ["Al", 0.9012, 0.5647, 0.9766], ["O", 0.5158, 0.871, 0.8313], ["O", 0.5781, 0.1066, 0.9511], ["Al", 0.7738, 0.759, 0.0925], ["O", 0.8254, 0.8077, 0.5578], ["O", 0.466, 0.866, 0.2028], ["O", 0.2102, 0.3047, 0.763], ["O", 0.7403, 0.2857, 0.8426], ["Sm", 0.4928, 0.3675, 0.3408], ["Sm", 0.9691, 0.4416, 0.276], ["O", 0.8868, 0.7227, 0.9873], ["O", 0.8704, 0.3245, 0.4779], ["O", 0.074, 0.9439, 0.2038], ["Sm", 0.3641, 0.4148, 0.8385], ["Sm", 0.7342, 0.8709, 0.3911], ["Sm", 0.4847, 0.6678, 0.193], ["O", 0.1142, 0.1632, 0.1016], ["O", 0.0713, 0.8573, 0.4859], ["O", 0.2753, 0.9035, 0.335], ["Sm", 0.8713, 0.9446, 0.9216], ["Al", 0.9597, 0.191, 0.0942], ["O", 0.2318, 0.7633, 0.8605], ["O", 0.6274, 0.0238, 0.3811], ["O", 0.1013, 0.6665, 0.6574], ["O", 0.7763, 0.0807, 0.5386], ["O", 0.018, 0.8715, 0.7759], ["Al", 0.8825, 0.2312, 0.8234], ["O", 0.2507, 0.0137, 0.7966], ["Al", 0.8084, 0.4493, 0.5549], ["Al", 0.3071, 0.8674, 0.1901], ["O", 0.3418, 0.6322, 0.3314], ["Al", 0.5798, 0.2911, 0.6114], ["O", 0.2531, 0.7449, 0.1208], ["Al", 0.9184, 0.9574, 0.2054], ["O", 0.8786, 0.5061, 0.1136], ["O", 0.4526, 0.7196, 0.9985], ["O", 0.9688, 0.2379, 0.9491], ["Sm", 0.509, 0.9331, 0.0108], ["O", 0.5931, 0.1546, 0.6856], ["O", 0.417, 0.4416, 0.1694], ["Sm", 0.4334, 0.0516, 0.3387], ["O", 0.1683, 0.4493, 0.2089], ["O", 0.9516, 0.2986, 0.709], ["O", 0.3124, 0.4081, 0.4148], ["O", 0.1105, 0.5873, 0.3913], ["Sm", 0.4191, 0.9451, 0.6908], ["O", 0.6746, 0.4616, 0.2595], ["O", 0.8828, 0.0521, 0.0964], ["Al", 0.6579, 0.4215, 0.8763], ["O", 0.443, 0.0562, 0.5341], ["O", 0.3307, 0.7758, 0.6248], ["Al", 0.7174, 0.494, 0.121], ["O", 0.6452, 0.399, 0.0291], ["O", 0.9057, 0.5407, 0.6354], ["O", 0.7754, 0.8294, 0.7843], ["Sm", 0.0893, 0.4593, 0.7145], ["O", 0.6954, 0.861, 0.0167], ["O", 0.5665, 0.5146, 0.4534], ["Sm", 0.499, 0.5484, 0.6273], ["O", 0.5964, 0.2356, 0.4709]]}, "run_times": ["r²SCAN and HSE06 on the channel's crystal in our DFT code (8 atoms): 52 s on 16 vCPUs (AMD EPYC).", "melt, quench and vibrations of the glass with PET-MAD, 6 runs (105 atoms): 2,243 to 2,611 s each on 4 vCPUs (AMD EPYC).", "r²SCAN relaxation of the glass in our DFT code, 6 runs (105 atoms): 200 to 678 s each on 16 vCPUs (AMD EPYC, Intel Xeon).", "levels of the glass in our DFT code, once with HSE06 and twice with dielectric-dependent PBE0, 6 runs (105 atoms): 163 to 250 s each on 16 vCPUs (AMD EPYC).", "melt and quench of the insulator on the channel with PET-MAD, 10 runs (260 atoms): 699 to 1,397 s each on 16 vCPUs (AMD EPYC, Intel Xeon).", "r²SCAN relaxation of the stack in our DFT code, 10 runs (260 atoms): 432 to 1,750 s each on 16 vCPUs (AMD EPYC, Intel Xeon)."]}